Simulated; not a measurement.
{"series": "A film of polar (Pca2₁) HfO₂ (001), at the polar bulk's lattice, between Mo(110) electrodes", "what_changes": "the film's thickness", "about": "These values are gathered from the members' own records, and the series may have further members that aren't given here. A pair of members is compared in the methods that have both. The methods disagree on it if two put it in opposite orders, each by more than any stated margin, and it's otherwise too close to tell if one is within that margin. Signs are counted likewise. A percentage is null where the mean size is within the margin. Agreement between methods doesn't show that they're right.", "quantities": [{"quantity": "the upward polarisation in the film's middle, as a share of the bulk's at the same strain, after relaxing from the upward state", "methods_and_checks": ["Each is a shorted, periodic stack at 0 K, relaxed in r²SCAN+rVV10 in VASP from one domain, with interfaces that the learned potential PET-MAD proposed. The other methods are single points on that structure. The electrodes are strained onto the film, by amounts and in cells that can differ between members. An alloy is one ordered arrangement. A stack with an electrode of pure Fe, Co or Ni has collinear spin, and any other has no spin, even if it's magnetic. The barriers' changes on switching also miss our mark. Eight are a mean of 0.7 eV (130%) from measured ones, which is worse than guessing no change. SrRuO₃'s screening length on BaTiO₃ is 2.1 and 3.4 times two measured ones. An electrode twice as thick moved two stacks' changes by 0.05 eV (14 and 10%). Faces of nearly the same energy can have very different barriers, and the search can miss a lower one. Between HfO₂, Hf₀.₅Zr₀.₅O₂ and ZrO₂ on one electrode, beyond the usual shift between those films, 30% of the barriers differed by over 0.25 eV (14% of their mean), and the worst by 2.5 eV, which can reverse the change on switching. So such a difference may come from the face that was found, and not from the film or electrode."], "members": [{"member": "4 cation planes", "note": "It has doubts on its thinness.", "r²SCAN+rVV10": 1.1}, {"member": "6 cation planes", "note": "It has doubts on its thinness.", "r²SCAN+rVV10": 1.06}, {"member": "8 cation planes", "r²SCAN+rVV10": 1.05}, {"member": "10 cation planes", "r²SCAN+rVV10": 1.04}]}, {"quantity": "the electron barrier at the top electrode, with the polarisation pointing towards it, with HSE06's band edges, in eV", "methods_and_checks": ["Each is a shorted, periodic stack at 0 K, relaxed in r²SCAN+rVV10 in VASP from one domain, with interfaces that the learned potential PET-MAD proposed. The other methods are single points on that structure. The electrodes are strained onto the film, by amounts and in cells that can differ between members. An alloy is one ordered arrangement. A stack with an electrode of pure Fe, Co or Ni has collinear spin, and any other has no spin, even if it's magnetic. A barrier is the distance from the Fermi level to the film's band edge, extrapolated to its outermost cations along the straight line of the electrostatic potential at its middle's atoms, whose slope is the field. In a polar (001) fluorite that line is fitted with a tail from each face, which falls to 31% a plane, so its field is the one that the middle would have without the faces' distortions. The values with HSE06's edges are r²SCAN+rVV10's, moved by HSE06's shift of the edge in the film's bulk, so for one bulk their changes are r²SCAN+rVV10's own. These ideal interfaces miss our marks against measured ones, which are rough, oxidised and full of defects. Our 52 barriers with HSE06's edges are a mean of 0.6 eV (28%) off, counting three that we couldn't calculate as wholly wrong, and their changes between electrodes 0.47 eV (94%), with 71% of signs right. In GaN the Fermi level always came out too near the valence band, by up to 1.2 eV. In our own tests, HSE06 in the whole stack differed from its edges alone by a mean of 0.15 eV, and by up to 0.7 (25%). An electrode twice as thick moved two stacks' barriers by up to 0.07 eV (3%), and Quantum ESPRESSO matched VASP's PBEsol barriers to a mean of 0.01 eV (under 1%). Faces of nearly the same energy can have very different barriers, and the search can miss a lower one. Between HfO₂, Hf₀.₅Zr₀.₅O₂ and ZrO₂ on one electrode, beyond the usual shift between those films, 30% of the barriers differed by over 0.25 eV (14% of their mean), and the worst by 2.5 eV, which can reverse the change on switching. So such a difference may come from the face that was found, and not from the film or electrode."], "members": [{"member": "8 cation planes", "HSE06's edges on r²SCAN+rVV10's line-up": 2.8}, {"member": "10 cation planes", "HSE06's edges on r²SCAN+rVV10's line-up": 2.79}]}, {"quantity": "the electron barrier at the top electrode, with the polarisation pointing towards it, in eV", "methods_and_checks": ["Each is a shorted, periodic stack at 0 K, relaxed in r²SCAN+rVV10 in VASP from one domain, with interfaces that the learned potential PET-MAD proposed. The other methods are single points on that structure. The electrodes are strained onto the film, by amounts and in cells that can differ between members. An alloy is one ordered arrangement. A stack with an electrode of pure Fe, Co or Ni has collinear spin, and any other has no spin, even if it's magnetic. A barrier is the distance from the Fermi level to the film's band edge, extrapolated to its outermost cations along the straight line of the electrostatic potential at its middle's atoms, whose slope is the field. In a polar (001) fluorite that line is fitted with a tail from each face, which falls to 31% a plane, so its field is the one that the middle would have without the faces' distortions. These ideal interfaces miss our marks against measured ones, which are rough, oxidised and full of defects. Our 52 barriers with HSE06's edges are a mean of 0.6 eV (28%) off, counting three that we couldn't calculate as wholly wrong, and their changes between electrodes 0.47 eV (94%), with 71% of signs right. In GaN the Fermi level always came out too near the valence band, by up to 1.2 eV. In our own tests, HSE06 in the whole stack differed from its edges alone by a mean of 0.15 eV, and by up to 0.7 (25%). An electrode twice as thick moved two stacks' barriers by up to 0.07 eV (3%), and Quantum ESPRESSO matched VASP's PBEsol barriers to a mean of 0.01 eV (under 1%). Faces of nearly the same energy can have very different barriers, and the search can miss a lower one. Between HfO₂, Hf₀.₅Zr₀.₅O₂ and ZrO₂ on one electrode, beyond the usual shift between those films, 30% of the barriers differed by over 0.25 eV (14% of their mean), and the worst by 2.5 eV, which can reverse the change on switching. So such a difference may come from the face that was found, and not from the film or electrode."], "members": [{"member": "8 cation planes", "r²SCAN+rVV10": 2.37, "PBEsol": 2.08, "LDA": 2.0, "RPBE": 2.21, "TASK": 2.87}, {"member": "10 cation planes", "r²SCAN+rVV10": 2.37, "PBEsol": 2.07, "LDA": 1.99, "RPBE": 2.2, "TASK": 2.86}], "agreement": {"margin": 0.05, "all methods": {"on_each_member's_sign": {"agree": 2, "disagree": 0}, "on_each_pair's_order": {"agree": 0, "disagree": 0, "too_close_to_tell": 1}}, "PBEsol against r²SCAN+rVV10": {"on_each_member's_sign": {"agree": 2, "disagree": 0}, "on_each_pair's_order": {"agree": 0, "disagree": 0, "too_close_to_tell": 1}, "mean_difference": -0.295, "mean_absolute_difference_as_percent_of_the_mean_size": 12.4, "mean_absolute_difference_in_changes_between_members_as_percent_of_their_mean_size": null}, "LDA against r²SCAN+rVV10": {"on_each_member's_sign": {"agree": 2, "disagree": 0}, "on_each_pair's_order": {"agree": 0, "disagree": 0, "too_close_to_tell": 1}, "mean_difference": -0.375, "mean_absolute_difference_as_percent_of_the_mean_size": 15.8, "mean_absolute_difference_in_changes_between_members_as_percent_of_their_mean_size": null}, "RPBE against r²SCAN+rVV10": {"on_each_member's_sign": {"agree": 2, "disagree": 0}, "on_each_pair's_order": {"agree": 0, "disagree": 0, "too_close_to_tell": 1}, "mean_difference": -0.165, "mean_absolute_difference_as_percent_of_the_mean_size": 7.0, "mean_absolute_difference_in_changes_between_members_as_percent_of_their_mean_size": null}, "TASK against r²SCAN+rVV10": {"on_each_member's_sign": {"agree": 2, "disagree": 0}, "on_each_pair's_order": {"agree": 0, "disagree": 0, "too_close_to_tell": 1}, "mean_difference": 0.495, "mean_absolute_difference_as_percent_of_the_mean_size": 20.9, "mean_absolute_difference_in_changes_between_members_as_percent_of_their_mean_size": null}}}, {"quantity": "the electron barrier at the top electrode, with the polarisation pointing away from it, with HSE06's band edges, in eV", "methods_and_checks": ["Each is a shorted, periodic stack at 0 K, relaxed in r²SCAN+rVV10 in VASP from one domain, with interfaces that the learned potential PET-MAD proposed. The other methods are single points on that structure. The electrodes are strained onto the film, by amounts and in cells that can differ between members. An alloy is one ordered arrangement. A stack with an electrode of pure Fe, Co or Ni has collinear spin, and any other has no spin, even if it's magnetic. A barrier is the distance from the Fermi level to the film's band edge, extrapolated to its outermost cations along the straight line of the electrostatic potential at its middle's atoms, whose slope is the field. In a polar (001) fluorite that line is fitted with a tail from each face, which falls to 31% a plane, so its field is the one that the middle would have without the faces' distortions. The values with HSE06's edges are r²SCAN+rVV10's, moved by HSE06's shift of the edge in the film's bulk, so for one bulk their changes are r²SCAN+rVV10's own. These ideal interfaces miss our marks against measured ones, which are rough, oxidised and full of defects. Our 52 barriers with HSE06's edges are a mean of 0.6 eV (28%) off, counting three that we couldn't calculate as wholly wrong, and their changes between electrodes 0.47 eV (94%), with 71% of signs right. In GaN the Fermi level always came out too near the valence band, by up to 1.2 eV. In our own tests, HSE06 in the whole stack differed from its edges alone by a mean of 0.15 eV, and by up to 0.7 (25%). An electrode twice as thick moved two stacks' barriers by up to 0.07 eV (3%), and Quantum ESPRESSO matched VASP's PBEsol barriers to a mean of 0.01 eV (under 1%). Faces of nearly the same energy can have very different barriers, and the search can miss a lower one. Between HfO₂, Hf₀.₅Zr₀.₅O₂ and ZrO₂ on one electrode, beyond the usual shift between those films, 30% of the barriers differed by over 0.25 eV (14% of their mean), and the worst by 2.5 eV, which can reverse the change on switching. So such a difference may come from the face that was found, and not from the film or electrode."], "members": [{"member": "8 cation planes", "HSE06's edges on r²SCAN+rVV10's line-up": 2.36}, {"member": "10 cation planes", "HSE06's edges on r²SCAN+rVV10's line-up": 2.35}]}, {"quantity": "the electron barrier at the top electrode, with the polarisation pointing away from it, in eV", "methods_and_checks": ["Each is a shorted, periodic stack at 0 K, relaxed in r²SCAN+rVV10 in VASP from one domain, with interfaces that the learned potential PET-MAD proposed. The other methods are single points on that structure. The electrodes are strained onto the film, by amounts and in cells that can differ between members. An alloy is one ordered arrangement. A stack with an electrode of pure Fe, Co or Ni has collinear spin, and any other has no spin, even if it's magnetic. A barrier is the distance from the Fermi level to the film's band edge, extrapolated to its outermost cations along the straight line of the electrostatic potential at its middle's atoms, whose slope is the field. In a polar (001) fluorite that line is fitted with a tail from each face, which falls to 31% a plane, so its field is the one that the middle would have without the faces' distortions. These ideal interfaces miss our marks against measured ones, which are rough, oxidised and full of defects. Our 52 barriers with HSE06's edges are a mean of 0.6 eV (28%) off, counting three that we couldn't calculate as wholly wrong, and their changes between electrodes 0.47 eV (94%), with 71% of signs right. In GaN the Fermi level always came out too near the valence band, by up to 1.2 eV. In our own tests, HSE06 in the whole stack differed from its edges alone by a mean of 0.15 eV, and by up to 0.7 (25%). An electrode twice as thick moved two stacks' barriers by up to 0.07 eV (3%), and Quantum ESPRESSO matched VASP's PBEsol barriers to a mean of 0.01 eV (under 1%). Faces of nearly the same energy can have very different barriers, and the search can miss a lower one. Between HfO₂, Hf₀.₅Zr₀.₅O₂ and ZrO₂ on one electrode, beyond the usual shift between those films, 30% of the barriers differed by over 0.25 eV (14% of their mean), and the worst by 2.5 eV, which can reverse the change on switching. So such a difference may come from the face that was found, and not from the film or electrode."], "members": [{"member": "8 cation planes", "r²SCAN+rVV10": 1.94, "PBEsol": 1.66, "LDA": 1.58, "RPBE": 1.79, "TASK": 2.4}, {"member": "10 cation planes", "r²SCAN+rVV10": 1.92, "PBEsol": 1.65, "LDA": 1.57, "RPBE": 1.78, "TASK": 2.39}], "agreement": {"margin": 0.05, "all methods": {"on_each_member's_sign": {"agree": 2, "disagree": 0}, "on_each_pair's_order": {"agree": 0, "disagree": 0, "too_close_to_tell": 1}}, "PBEsol against r²SCAN+rVV10": {"on_each_member's_sign": {"agree": 2, "disagree": 0}, "on_each_pair's_order": {"agree": 0, "disagree": 0, "too_close_to_tell": 1}, "mean_difference": -0.275, "mean_absolute_difference_as_percent_of_the_mean_size": 14.2, "mean_absolute_difference_in_changes_between_members_as_percent_of_their_mean_size": null}, "LDA against r²SCAN+rVV10": {"on_each_member's_sign": {"agree": 2, "disagree": 0}, "on_each_pair's_order": {"agree": 0, "disagree": 0, "too_close_to_tell": 1}, "mean_difference": -0.355, "mean_absolute_difference_as_percent_of_the_mean_size": 18.4, "mean_absolute_difference_in_changes_between_members_as_percent_of_their_mean_size": null}, "RPBE against r²SCAN+rVV10": {"on_each_member's_sign": {"agree": 2, "disagree": 0}, "on_each_pair's_order": {"agree": 0, "disagree": 0, "too_close_to_tell": 1}, "mean_difference": -0.145, "mean_absolute_difference_as_percent_of_the_mean_size": 7.5, "mean_absolute_difference_in_changes_between_members_as_percent_of_their_mean_size": null}, "TASK against r²SCAN+rVV10": {"on_each_member's_sign": {"agree": 2, "disagree": 0}, "on_each_pair's_order": {"agree": 0, "disagree": 0, "too_close_to_tell": 1}, "mean_difference": 0.465, "mean_absolute_difference_as_percent_of_the_mean_size": 24.1, "mean_absolute_difference_in_changes_between_members_as_percent_of_their_mean_size": null}}}, {"quantity": "the top electrode's electron barrier with the polarisation pointing away from it, less that with it pointing towards it, in eV", "methods_and_checks": ["Each is a shorted, periodic stack at 0 K, relaxed in r²SCAN+rVV10 in VASP from one domain, with interfaces that the learned potential PET-MAD proposed. The other methods are single points on that structure. The electrodes are strained onto the film, by amounts and in cells that can differ between members. An alloy is one ordered arrangement. A stack with an electrode of pure Fe, Co or Ni has collinear spin, and any other has no spin, even if it's magnetic. A barrier is the distance from the Fermi level to the film's band edge, extrapolated to its outermost cations along the straight line of the electrostatic potential at its middle's atoms, whose slope is the field. In a polar (001) fluorite that line is fitted with a tail from each face, which falls to 31% a plane, so its field is the one that the middle would have without the faces' distortions. A cubic electrode on a perovskite starts from one registry in both polarities, and otherwise each polarity has its own lowest interfaces. A change in their bonding can outweigh the imperfect screening, and reverse the sign. The barriers' changes on switching also miss our mark. Eight are a mean of 0.7 eV (130%) from measured ones, which is worse than guessing no change. SrRuO₃'s screening length on BaTiO₃ is 2.1 and 3.4 times two measured ones. An electrode twice as thick moved two stacks' changes by 0.05 eV (14 and 10%). Faces of nearly the same energy can have very different barriers, and the search can miss a lower one. Between HfO₂, Hf₀.₅Zr₀.₅O₂ and ZrO₂ on one electrode, beyond the usual shift between those films, 30% of the barriers differed by over 0.25 eV (14% of their mean), and the worst by 2.5 eV, which can reverse the change on switching. So such a difference may come from the face that was found, and not from the film or electrode."], "members": [{"member": "8 cation planes", "r²SCAN+rVV10": -0.44, "PBEsol": -0.42, "LDA": -0.42, "RPBE": -0.43, "TASK": -0.47}, {"member": "10 cation planes", "r²SCAN+rVV10": -0.45, "PBEsol": -0.42, "LDA": -0.42, "RPBE": -0.42, "TASK": -0.48}], "agreement": {"margin": 0.05, "all methods": {"on_each_member's_sign": {"agree": 2, "disagree": 0}, "on_each_pair's_order": {"agree": 0, "disagree": 0, "too_close_to_tell": 1}}, "PBEsol against r²SCAN+rVV10": {"on_each_member's_sign": {"agree": 2, "disagree": 0}, "on_each_pair's_order": {"agree": 0, "disagree": 0, "too_close_to_tell": 1}, "mean_difference": 0.025, "mean_absolute_difference_as_percent_of_the_mean_size": 5.6, "mean_absolute_difference_in_changes_between_members_as_percent_of_their_mean_size": null}, "LDA against r²SCAN+rVV10": {"on_each_member's_sign": {"agree": 2, "disagree": 0}, "on_each_pair's_order": {"agree": 0, "disagree": 0, "too_close_to_tell": 1}, "mean_difference": 0.025, "mean_absolute_difference_as_percent_of_the_mean_size": 5.6, "mean_absolute_difference_in_changes_between_members_as_percent_of_their_mean_size": null}, "RPBE against r²SCAN+rVV10": {"on_each_member's_sign": {"agree": 2, "disagree": 0}, "on_each_pair's_order": {"agree": 0, "disagree": 0, "too_close_to_tell": 1}, "mean_difference": 0.02, "mean_absolute_difference_as_percent_of_the_mean_size": 4.5, "mean_absolute_difference_in_changes_between_members_as_percent_of_their_mean_size": null}, "TASK against r²SCAN+rVV10": {"on_each_member's_sign": {"agree": 2, "disagree": 0}, "on_each_pair's_order": {"agree": 0, "disagree": 0, "too_close_to_tell": 1}, "mean_difference": -0.03, "mean_absolute_difference_as_percent_of_the_mean_size": 6.7, "mean_absolute_difference_in_changes_between_members_as_percent_of_their_mean_size": null}}}, {"quantity": "the top electrode's effective screening length, in Å", "methods_and_checks": ["Each is a shorted, periodic stack at 0 K, relaxed in r²SCAN+rVV10 in VASP from one domain, with interfaces that the learned potential PET-MAD proposed. The other methods are single points on that structure. The electrodes are strained onto the film, by amounts and in cells that can differ between members. An alloy is one ordered arrangement. A stack with an electrode of pure Fe, Co or Ni has collinear spin, and any other has no spin, even if it's magnetic. A barrier is the distance from the Fermi level to the film's band edge, extrapolated to its outermost cations along the straight line of the electrostatic potential at its middle's atoms, whose slope is the field. In a polar (001) fluorite that line is fitted with a tail from each face, which falls to 31% a plane, so its field is the one that the middle would have without the faces' distortions. The effective screening length is ε₀ times the barrier's change on switching, over the displacement field's. A cubic electrode on a perovskite starts from one registry in both polarities, and otherwise each polarity has its own lowest interfaces. A change in their bonding can outweigh the imperfect screening, and reverse the sign. The barriers' changes on switching also miss our mark. Eight are a mean of 0.7 eV (130%) from measured ones, which is worse than guessing no change. SrRuO₃'s screening length on BaTiO₃ is 2.1 and 3.4 times two measured ones. An electrode twice as thick moved two stacks' changes by 0.05 eV (14 and 10%). Faces of nearly the same energy can have very different barriers, and the search can miss a lower one. Between HfO₂, Hf₀.₅Zr₀.₅O₂ and ZrO₂ on one electrode, beyond the usual shift between those films, 30% of the barriers differed by over 0.25 eV (14% of their mean), and the worst by 2.5 eV, which can reverse the change on switching. So such a difference may come from the face that was found, and not from the film or electrode."], "members": [{"member": "8 cation planes", "r²SCAN+rVV10": -0.033}, {"member": "10 cation planes", "r²SCAN+rVV10": -0.034}]}, {"quantity": "the field along the polarisation, in MV/cm", "methods_and_checks": ["Each is a shorted, periodic stack at 0 K, relaxed in r²SCAN+rVV10 in VASP from one domain, with interfaces that the learned potential PET-MAD proposed. The other methods are single points on that structure. The electrodes are strained onto the film, by amounts and in cells that can differ between members. An alloy is one ordered arrangement. A stack with an electrode of pure Fe, Co or Ni has collinear spin, and any other has no spin, even if it's magnetic. A barrier is the distance from the Fermi level to the film's band edge, extrapolated to its outermost cations along the straight line of the electrostatic potential at its middle's atoms, whose slope is the field. In a polar (001) fluorite that line is fitted with a tail from each face, which falls to 31% a plane, so its field is the one that the middle would have without the faces' distortions. A cubic electrode on a perovskite starts from one registry in both polarities, and otherwise each polarity has its own lowest interfaces. A change in their bonding can outweigh the imperfect screening, and reverse the sign. The barriers' changes on switching also miss our mark. Eight are a mean of 0.7 eV (130%) from measured ones, which is worse than guessing no change. SrRuO₃'s screening length on BaTiO₃ is 2.1 and 3.4 times two measured ones. An electrode twice as thick moved two stacks' changes by 0.05 eV (14 and 10%). Faces of nearly the same energy can have very different barriers, and the search can miss a lower one. Between HfO₂, Hf₀.₅Zr₀.₅O₂ and ZrO₂ on one electrode, beyond the usual shift between those films, 30% of the barriers differed by over 0.25 eV (14% of their mean), and the worst by 2.5 eV, which can reverse the change on switching. So such a difference may come from the face that was found, and not from the film or electrode."], "members": [{"member": "8 cation planes", "r²SCAN+rVV10": 2.49, "PBEsol": 2.42, "LDA": 2.42, "RPBE": 2.43, "TASK": 2.66}, {"member": "10 cation planes", "r²SCAN+rVV10": 1.98, "PBEsol": 1.87, "LDA": 1.87, "RPBE": 1.88, "TASK": 2.12}], "agreement": {"margin": 0.3, "all methods": {"on_each_member's_sign": {"agree": 2, "disagree": 0}, "on_each_pair's_order": {"agree": 1, "disagree": 0}}, "PBEsol against r²SCAN+rVV10": {"on_each_member's_sign": {"agree": 2, "disagree": 0}, "on_each_pair's_order": {"agree": 1, "disagree": 0}, "mean_difference": -0.09, "mean_absolute_difference_as_percent_of_the_mean_size": 4.0, "mean_absolute_difference_in_changes_between_members_as_percent_of_their_mean_size": 7.8}, "LDA against r²SCAN+rVV10": {"on_each_member's_sign": {"agree": 2, "disagree": 0}, "on_each_pair's_order": {"agree": 1, "disagree": 0}, "mean_difference": -0.09, "mean_absolute_difference_as_percent_of_the_mean_size": 4.0, "mean_absolute_difference_in_changes_between_members_as_percent_of_their_mean_size": 7.8}, "RPBE against r²SCAN+rVV10": {"on_each_member's_sign": {"agree": 2, "disagree": 0}, "on_each_pair's_order": {"agree": 1, "disagree": 0}, "mean_difference": -0.08, "mean_absolute_difference_as_percent_of_the_mean_size": 3.6, "mean_absolute_difference_in_changes_between_members_as_percent_of_their_mean_size": 7.8}, "TASK against r²SCAN+rVV10": {"on_each_member's_sign": {"agree": 2, "disagree": 0}, "on_each_pair's_order": {"agree": 1, "disagree": 0}, "mean_difference": 0.155, "mean_absolute_difference_as_percent_of_the_mean_size": 6.9, "mean_absolute_difference_in_changes_between_members_as_percent_of_their_mean_size": 5.9}}}]}